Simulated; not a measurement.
{"material": "P4/mmm MnPt(001) on P6/mmm YSi₂(10-10)", "family": "joints between two conductors", "design": {"substrate": "YSi2 P6/mmm", "film": "MnPt", "fit": 1}, "method": "One abrupt interface between two stoichiometric slabs in vacuum, at 0 K, with the film strained to the substrate. Indices are on the axes of each space group's standard setting. Each crystal was relaxed beforehand in r²SCAN+rVV10 in VASP. The learned potential PET-MAD ranked its faces and endings, and with D3 chose the arrangement, and but for magnetic metals and some other magnets set the film's thinning and inner displacements and each slab's far face, which DFT holds as they are. r²SCAN+rVV10 in our DFT code (PAW, 480 eV, dipole correction) relaxed up to 6 Å on each side of the interface, and the same atoms of each slab alone, for up to three pairs of endings. The values are those of the pair with the highest work of separation less the cost of its two cuts, which is the potential's less what the bare slabs gain in DFT.", "check_against_measurements": {"summary": "The works were compared with published values for 30 pairs. The 6 pairs of solid elements, whose values rest on estimated surface energies, were 0.27 J/m² off (root mean square), but the 24 of a metal on a carbide, nitride or boride, mostly measured as liquid drops and then raised by 28% (the median by which the solid metals' calculated surface energies exceed their liquids' measured surface tensions), were 1.3 J/m² too high on average, and their differences hardly beat predicting none (1.15 against 1.26 J/m²). The work functions of 41 faces, nearly all of elements, were 0.31 eV off, and 0.11 eV too low on average. Works between other compounds, and the distance, are unchecked. About a fifth of the library was added after this comparison: most of its magnets, ordered alloys and semimetals, every crystal of over 24 atoms, and those with Pr, Nd or a noble gas.", "properties": {"work of separation": {"bar": "missed, with an error in a change of 1.18 J/m², against a bar of 0.45 and 1.44 for predicting no change", "least_change_taken_as_resolved": "1.45 J/m²"}, "contact potential": {"bar": "missed, with an error in a change of 0.41 eV, against a bar of 0.30 and 0.82 for predicting no change", "least_change_taken_as_resolved": "0.45 eV"}}}, "warnings": ["r²SCAN often makes a magnetic metal's moments too large, as it may MnPt's.", "Nothing tests how far the two crystals would react in time, or whether this interface could be grown. Other faces, endings or oxygen contents can give very different values."], "substrate": {"formula": "YSi2", "space_group": "P6/mmm", "lattice_lengths_A": [4.067, 4.067, 3.975], "face": "(10-10)", "cells_in_the_ending": 1, "outer_planes_before_relaxing": "Si, Y at 1.2 Å, Si at 2.3 Å", "on_the_relaxed_bare_face": "each element's outermost atom lies at a depth of 0.0 Å for Si and 1.1 Å for Y", "bare_work_function_eV": 4.56}, "film": {"formula": "MnPt", "space_group": "P4/mmm", "lattice_lengths_A": [2.826, 2.826, 3.649], "face": "(001)", "cells_in_the_ending": 1, "outer_planes_before_relaxing": "Pt₂, Mn₂ at 1.8 Å", "on_the_relaxed_bare_face": "each element's outermost atom lies at a depth of 0.0 Å for Pt and 1.7 Å for Mn", "note": "The lattice lengths are the unstrained crystal's, and the bare levels the strained film's.", "bare_work_function_eV": 5.15}, "fit": "1 cell of MnPt(001) on 1 of YSi₂(10-10), with [1-10] along [0001], in 16.2 Å² and 28 atoms; the film is strained by +1.8% and −0.5% in the plane and −0.7% along its normal", "values": {"work_of_separation_J_per_m2": 4.78, "shortest_distance_across_A": 2.39, "contact_potential_eV": 0.59}, "standard_errors": {}, "definitions": {"work_of_separation_J_per_m2": "The energy to part the interface into two relaxed slabs, with the film still strained.", "shortest_distance_across_A": "The shortest distance between an atom of the substrate and one of the film.", "contact_potential_eV": "The film's work function less the substrate's, on the bare faces that join."}, "search": ["the learned potential PET-MAD, with D3's dispersion, relaxed 32 placings of 2 pairs of endings, and has a work of separation of 4.38 J/m² for this one", "YSi₂ ends, before relaxing and in one cell of its face, in Si, Y at 1.2 Å, Si at 2.3 Å", "MnPt ends, before relaxing and in one cell of its face, in Pt₂, Mn₂ at 1.8 Å", "the potential has no spin, and was given V in place of Mn", "in the search, magnetic MnPt kept its bulk's structure throughout"], "other_endings": ["in the same DFT with MnPt ending in Mn₂, Pt₂ at 1.8 Å, which ranks 1.62 J/m² behind: contact potential −0.13 eV and work of separation 3.33 J/m², with a bare work function of 4.43 eV for MnPt and Mn–Si nearest across (its joined cell's furthest atom, of Y, moved 0.11 Å)"], "bonding": "shortest distance across 2.39 Å (Pt–Si, the film's atom first); contacts within 1.17 times their covalent radii and 0.7 Å of both atoms' shortest: Pt–Si 24.7 per nm² at 2.39–2.44 Å", "magnetism": ["bulk MnPt is antiferromagnetic, with 4.0 µB on Mn, which came lowest from 6 collinear starts in VASP's r²SCAN before it was relaxed, by 72 meV for each magnetic atom; longer and non-collinear orders weren't tried, and the real crystal's may differ", "in our DFT code's spheres, which differ from VASP's, its magnetic atoms nearest the interface have 4.0 to 4.1 µB on Mn, against 3.9 µB on Mn at the bare face; inside the slab they have 4.0 µB on Mn", "MnPt's cells are counted as magnetic ones, and its slab's moments needn't cancel", "with spins started as in the bulk, the joined cell has −0.2 µB, and its parts 0.0"], "moments_of_the_structures_atoms_bohr_magnetons": [0.0, 0.0, 0.0, 0.0, 0.0, 0.0, -0.0, -0.0, -0.0, -0.01, -0.02, 0.0, 4.27, -4.27, -0.01, 0.01, 4.04, -4.04, -0.02, 0.01, 4.04, -4.04, -0.01, 0.01, 3.99, -4.06, -0.03, -0.03], "structure": {"cell_A": [[3.975, 0.0, 0.0], [0.0, 4.067, 0.0], [0.0, 0.0, 40.32]], "symbols": "Si Y Si Si Y Si Si Y Si Si Y Si Mn Mn Pt Pt Mn Mn Pt Pt Mn Mn Pt Pt Mn Mn Pt Pt", "substrate_atoms": 12, "positions_from_the_learned_potential_A": [[1.99, 4.06, 6.76], [0.0, 2.03, 7.84], [1.99, 4.06, 9.03], [1.99, 2.03, 10.23], [3.97, 4.07, 11.44], [1.99, 2.03, 12.55], [1.99, 4.07, 13.72], [3.97, 2.04, 14.86], [1.99, 0.02, 16.06], [1.98, 2.05, 17.22], [3.97, 0.02, 18.35], [1.98, 2.06, 19.52], [1.99, 2.07, 33.56], [3.97, 0.03, 33.56], [1.99, 0.03, 31.75], [3.97, 2.07, 31.75], [1.99, 2.07, 29.94], [3.97, 0.03, 29.94], [1.99, 0.03, 28.13], [3.97, 2.07, 28.13], [1.99, 2.07, 26.32], [3.97, 0.03, 26.32], [1.99, 0.03, 24.5], [3.97, 2.07, 24.5], [1.99, 2.07, 22.69], [3.97, 0.03, 22.69], [1.99, 0.03, 20.88], [3.97, 2.07, 20.88]], "relaxed_positions_A": [[1.99, 4.06, 6.76], [0.0, 2.03, 7.84], [1.99, 4.06, 9.03], [1.99, 2.03, 10.23], [3.97, 4.07, 11.44], [1.99, 2.03, 12.55], [1.99, 4.07, 13.72], [3.98, 2.04, 14.84], [1.99, 0.02, 16.04], [1.99, 2.05, 17.18], [3.97, 0.03, 18.26], [1.99, 2.06, 19.49], [1.99, 2.07, 33.6], [3.97, 0.03, 33.6], [1.99, 0.03, 31.78], [3.97, 2.07, 31.78], [1.99, 2.07, 29.97], [3.97, 0.03, 29.97], [1.99, 0.03, 28.16], [3.97, 2.07, 28.16], [1.99, 2.07, 26.35], [3.97, 0.03, 26.35], [1.99, 0.03, 24.53], [3.97, 2.07, 24.53], [1.99, 2.06, 22.73], [3.97, 0.03, 22.7], [1.99, 0.03, 20.84], [3.97, 2.06, 20.81]], "largest_force_eV_per_A": 0.037}, "run_times": ["structure search with the learned potential PET-MAD and D3 (28 atoms): 77 s on 16 vCPUs (AMD EPYC).", "r²SCAN+rVV10 relaxation of a slab in our DFT code, 4 runs (12 to 28 atoms): 21 to 133 s each on 16 vCPUs (AMD EPYC, Intel Xeon).", "r²SCAN+rVV10 single point of a slab in our DFT code, 5 runs (12 to 28 atoms): 7 to 67 s each on 16 vCPUs (AMD EPYC).", "r²SCAN+rVV10 relaxation of a slab in our DFT code (28 atoms): 410 s on 16 vCPUs (AMD EPYC)."]}